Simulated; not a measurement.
{"formula": "SrCa2Te3", "space_group": "Immm", "property": "point defect", "of": {"defect": "Ca on Sr's site"}, "method": {"name": "HSE06 supercell at one k-point, with the atoms held where r²SCAN+rVV10 left them after a search in PBEsol, and corrected for its size", "program": "VASP 6.6.1, with our DFT code for the band gap and the permittivities, and pydefect 0.10.1 for the correction"}, "notes": ["Charges from +2 to −2 were calculated, in a supercell of 48 atoms whose images lie 11.2 Å apart. There, at one mean-value k-point, away from Γ, VASP relaxed 15 defect structures with PBEsol, and then, with r²SCAN+rVV10, the best at each charge that the defect held. A relaxation stops, often at its first step in the second functional, once it is predicted to gain under 4 meV more in the first or 8 meV in the second, and that gain is counted. One that runs out of steps may have up to 50 meV left. The size correction (after Kumagai and Oba) uses a static permittivity of 11.0 to 11.6 by axis.", "An electron that might trap itself beside it wasn't sought.", "The remaining notes are on the crystal's structure and ground state.", "The gap in r²SCAN+rVV10 is typically 20 to 30% too narrow, by our tests.", "With spin–orbit coupling a gap in r²SCAN+rVV10 is usually too narrow, so it needn't be nearer the real one than the gap without."], "caution": "Some of these results are doubtful; see the notes after them.", "structure": {"cell": {"a": 4.561, "b": 6.472, "c": 13.688}, "sites": [["Sr", "2a", 0, 0, 0], ["Ca", "4i", 0, 0, 0.3345], ["Te", "2d", 0.5, 0, 0.5], ["Te", "4j", 0.5, 0, 0.1738]], "relaxed_in": "r²SCAN+rVV10", "starting_structure": "a calculated one from the Alexandria database"}, "values": {"stable_charges": null, "transition_levels": null}, "ground_state": {"method": "r²SCAN+rVV10", "program": "our DFT code", "energy_above_hull_meV_per_atom": 11, "magnetic_order": "none"}, "notes_on_the_results": {"notes": ["VASP then ran HSE06 on two of the defect's structures and on the perfect cell, with the atoms held. Those are the states that were stable in r²SCAN or might become so, and the hybrid hasn't tested any other charge. The valence-band top is the perfect cell's highest level, moved by r²SCAN's step from its k-point to the true top, and the gap of 2.3 eV is HSE06's by our DFT code. These values leave out spin–orbit coupling, which narrows the ground state's gap by 0.27 eV.", "Its levels in HSE06 aren't settled, since not every run finished soundly.", "Counting from the valence-band top, the study from r²SCAN+rVV10's energies, in the same gap, has no level in the gap.", "These further numbers aren't settled. HSE06 has only a state at a charge of 0, and so no level."], "on_the_method": {"known_error": "This sort of defect wasn't checked systematically, but donors' levels deeper than 0.1 eV were 0.3 eV from measured ones on average, and anion vacancies' 0.5 eV."}}, "run_times": {"this_property": ["Our DFT code, r²SCAN single point, 2 runs (6 atoms): 6 s (48 k-points) and 11 s (192 k-points) on 4 vCPUs (AMD EPYC).", "Our DFT code, r²SCAN single point with band energies, 3 runs (6 atoms, 48 k-points): from 11 s (bands at 18 k-points) to 15 s (bands at 38 k-points) on 4 vCPUs (AMD EPYC), summing to 39 s.", "Our DFT code, HSE06 single point with band energies (6 atoms, 48 k-points, bands at 2 k-points): 47 s on 16 vCPUs (Intel Xeon).", "Our DFT code, r²SCAN single point with band energies (6 atoms, 135 k-points, bands at 4 k-points): 7 s on 4 vCPUs (Intel Xeon).", "Our DFT code, r²SCAN DFPT Γ-point phonons, permittivity and Born charges with their ground state (6 atoms, 72 k-points, further k-points of its own for the field's response): 32 s on 16 vCPUs (Intel Xeon).", "pydefect, finite-size charge corrections, 17 runs: 2 to 3 s each on 4 vCPUs (AMD EPYC), summing to 42 s.", "Its runs, timed or not, include those on the perfect crystal, and the semilocal search for the defect's structures."]}}